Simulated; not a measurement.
{"title": "Ge dissolved in TiSi₂", "series": ["Ge in silicides, between the sites", "Ge in silicides, on a metal's site", "Ge in silicides, on a non-metal's site", "Guests in TiSi₂, between the sites", "Guests in TiSi₂, on the Si site", "Guests in TiSi₂, on the Ti site"], "method": "Plane-wave PAW DFT in our DFT code, in a neutral periodic cell of the ideal crystal, of fixed size, at 0 K, with no zero-point energy or spin–orbit coupling. The learned potential PET-OMat-S 1.0 proposed starting structures, and gives none of the values. r²SCAN relaxed them with quicker settings: a 2×2×2 k-mesh, a smearing of 0.2 eV, coarser grids, larger cores for a host's late metals, and plane waves that fade out around 390 eV. r²SCAN's energies are single points at those structures, on a 6×6×5 mesh (interpolated from a coarser one) with that cutoff at 390 eV and a search for lower electronic and magnetic states, and are extrapolated from a smearing of 0.1 eV to none. PBEsol, RPBE and optB86b-vdW gave single points on the coarse mesh, with spin only where r²SCAN has moments and with those structures stretched to each one's own lattice, and take r²SCAN's correction for the mesh.", "definitions": "A solution energy is that of putting one guest atom in the crystal, and is positive where that costs energy. The guest comes from diamond-cubic Ge. A removed host atom goes to a reservoir at either of two limits. Each is where the host meets that pure element (hexagonal close-packed Ti; diamond-cubic Si) or, if that comes first, where the other element's vacancies cost nothing. Each method has its own limits, which are named as in r²SCAN. These are outer bounds, which ignore antisites, the host's other compounds and any that the guest would form. A relaxation volume is by how much the defect would swell the crystal at a fixed shape (which the bulk modulus also assumes), from the cell's pressure. The strain energy is roughly what that swelling would take off the solution energy, and hasn't been taken off. A route's highest saddle includes the making of any vacancy, and so is its activation energy in equilibrium, along its easiest direction. Routes and sites that aren't listed aren't compared, and may be lower.", "known_errors": "These solution energies haven't been checked against measurements. Interstitials' barriers in compounds haven't been checked against measurements. In compounds, activation energies were on average 51% off the measured ones, and 9 of 10 were too high. That misses our mark for the values. In tests, a final mesh 1.6 times as dense moved 9 solution energies by 0.03 eV on average (0.9% of their size, and 0.06 eV at most). Cells of twice the size moved 15 solution energies by 0.05 eV on average (1.4% of their size, and 0.19 eV at most). VASP in our DFT code's place moved 9 solution energies by 0.01 eV on average (0.3% of their size, and 0.03 eV at most).", "host": {"name": "TiSi₂", "structure": "the C54 phase", "space_group": "Fddd (70)", "r²SCAN lattice constants, Å": [4.779, 8.227, 8.523], "r²SCAN bulk modulus, GPa": 151, "supercell": "96 sites, at least 11.85 Å from their images", "formation energy, eV per atom": {"r²SCAN": -0.53, "PBEsol": -0.67, "RPBE": -0.52, "optB86b-vdW": -0.55}, "r²SCAN mean Bader charges, e": {"Ti": 1.25, "Si": -0.62}, "r²SCAN chemical potentials, in eV from the pure elements'": {"Ti-rich": {"Ti": 0.0, "Si": -0.79}, "Si-rich": {"Ti": -1.59, "Si": 0.0}}}, "sites": {"on the Ti site": {"solution energy, eV": {"against pure Ti": {"r²SCAN": 5.08, "PBEsol": 4.55, "RPBE": 4.49, "optB86b-vdW": 4.54}, "Ti-rich": {"r²SCAN": 5.08, "PBEsol": 4.55, "RPBE": 4.49, "optB86b-vdW": 4.54}, "Si-rich": {"r²SCAN": 3.49, "PBEsol": 2.54, "RPBE": 2.95, "optB86b-vdW": 2.88}}, "agreement": "r²SCAN, PBEsol, RPBE and optB86b-vdW put its value against pure Ti from 4.49 to 5.08 eV, a spread of 12% of r²SCAN's value.", "in r²SCAN": {"guest's nearest atoms' distances, Å": {"Si": [2.63, 2.63, 2.66, 2.66, 2.9, 2.9, 2.9, 2.91, 2.97, 2.97], "Ti": [3.17, 3.17, 3.21, 3.21]}, "guest's Bader charge, e": -0.11, "guest's Bader volume, Å³": 16.7, "guest's moment, μB": 0.0, "relaxation volume, Å³": 6.1, "those distances in the perfect crystal, Å": {"Si": [2.55, 2.55, 2.55, 2.55, 2.74, 2.74, 2.74, 2.74, 2.78, 2.78], "Ti": [3.19, 3.19, 3.19, 3.19]}, "guest's distance from the site, Å": 0.03, "largest move of a host atom, Å": 0.19, "strain energy of the fixed cell, eV": 0.01, "atoms around the guest (x y z from it, Å)": "Si 1.21 0.78 -2.19; Si -1.21 -0.79 -2.20; Si -1.20 0.77 2.24; Si 1.20 -0.78 2.25; Si 2.52 -1.44 -0.02; Si -2.52 1.43 -0.02; Si 2.52 1.44 0.08; Si -2.52 -1.44 0.08; Si 0.00 2.97 0.03; Si 0.00 -2.97 0.03; Ti 1.17 -2.06 -2.10; Ti -1.18 2.06 -2.11; Ti 1.17 2.06 2.16; Ti -1.18 -2.06 2.16"}}, "on the Si site": {"solution energy, eV": {"against pure Si": {"r²SCAN": 0.32, "PBEsol": 0.32, "RPBE": 0.33, "optB86b-vdW": 0.25}, "Ti-rich": {"r²SCAN": -0.48, "PBEsol": -0.68, "RPBE": -0.44, "optB86b-vdW": -0.57}, "Si-rich": {"r²SCAN": 0.32, "PBEsol": 0.32, "RPBE": 0.33, "optB86b-vdW": 0.25}}, "agreement": "r²SCAN, PBEsol, RPBE and optB86b-vdW put its value against pure Si from 0.25 to 0.33 eV, a spread of 25% of r²SCAN's value.", "in r²SCAN": {"guest's nearest atoms' distances, Å": {"Ti": [2.56, 2.56, 2.76, 2.76, 2.78], "Si": [2.57, 2.57, 2.73, 2.81, 2.81, 3.18, 3.19, 3.2, 3.21]}, "guest's Bader charge, e": -0.65, "guest's Bader volume, Å³": 16.8, "guest's moment, μB": 0.0, "relaxation volume, Å³": 2.7, "those distances in the perfect crystal, Å": {"Si": [2.52, 2.52, 2.67, 2.79, 2.79, 3.19, 3.19, 3.19, 3.19], "Ti": [2.55, 2.55, 2.74, 2.74, 2.78]}, "guest's distance from the site, Å": 0.02, "largest move of a host atom, Å": 0.05, "strain energy of the fixed cell, eV": 0.0, "atoms around the guest (x y z from it, Å)": "Ti 1.21 -0.70 2.14; Ti -1.20 -0.71 -2.15; Si -1.22 0.66 2.16; Si 1.23 0.65 -2.17; Si 0.00 2.73 0.00; Ti -2.40 1.36 0.00; Ti 2.40 1.36 0.00; Ti 0.00 -2.78 0.00; Si -2.41 -1.44 -0.01; Si 2.42 -1.44 0.01; Si -1.19 -2.04 2.13; Si 1.20 -2.04 -2.13; Si -1.19 2.07 -2.13; Si 1.20 2.07 2.13"}}, "added, as an interstitial": {"solution energy, eV": {"r²SCAN": 2.65, "PBEsol": 2.65, "RPBE": 2.65, "optB86b-vdW": 2.56}, "agreement": "r²SCAN, PBEsol, RPBE and optB86b-vdW put it from 2.56 to 2.65 eV, a spread of 3% of r²SCAN's value.", "in r²SCAN": {"form": "The guest is on a site of Si, 0.01 Å from its centre. Empty or shared site: Si (2.7 Å from the guest). An atom of Si (3.3 Å from the guest) lies off the sites, 2.24 Å from an atom of Si. An atom of Si (3.3 Å from the guest) lies off the sites, 2.24 Å from an atom of Si.", "guest's nearest atoms' distances, Å": {"Si": [2.55, 2.55, 2.82, 2.82, 3.2, 3.2, 3.23, 3.23, 3.31, 3.32], "Ti": [2.58, 2.58, 2.78, 2.78, 2.8]}, "guest's Bader charge, e": -0.62, "guest's Bader volume, Å³": 17.4, "guest's moment, μB": 0.0, "relaxation volume, Å³": 20.3, "atoms around the guest (x y z from it, Å)": "Si -1.22 -0.63 2.15; Si 1.22 -0.63 -2.15; Ti 1.20 0.79 2.14; Ti -1.20 0.79 -2.14; Ti 2.46 -1.28 0.01; Ti -2.46 -1.28 -0.01; Ti 0.00 2.80 0.00; Si 2.40 1.49 0.00; Si -2.40 1.49 0.00; Si -1.20 2.07 2.13; Si 1.20 2.07 -2.13; Si 1.38 -1.74 2.35; Si -1.38 -1.74 -2.35; Si 0.93 -3.12 0.63; Si -0.94 -3.12 -0.63", "strain energy of the fixed cell, eV": 0.15}}}, "compared": {"Ti-rich": {"lowest of these sites": {"r²SCAN": "Si site", "PBEsol": "Si site", "RPBE": "Si site", "optB86b-vdW": "Si site"}, "each route's highest saddle over the guest on its lowest site, eV": {"as an interstitial": {"r²SCAN": 3.78, "PBEsol": 3.98, "RPBE": 3.77, "optB86b-vdW": 3.79}, "by Si vacancies": {"r²SCAN": 2.08, "PBEsol": 2.43, "RPBE": 2.0, "optB86b-vdW": 2.1}}, "lowest of these routes": {"r²SCAN": "by Si vacancies", "PBEsol": "by Si vacancies", "RPBE": "by Si vacancies", "optB86b-vdW": "by Si vacancies"}}, "Si-rich": {"lowest of these sites": {"r²SCAN": "Si site", "PBEsol": "Si site", "RPBE": "Si site", "optB86b-vdW": "Si site"}, "each route's highest saddle over the guest on its lowest site, eV": {"as an interstitial": {"r²SCAN": 2.98, "PBEsol": 2.97, "RPBE": 3.0, "optB86b-vdW": 2.96}, "by Si vacancies": {"r²SCAN": 2.87, "PBEsol": 3.43, "RPBE": 2.77, "optB86b-vdW": 2.93}}, "lowest of these routes": {"r²SCAN": "by Si vacancies", "PBEsol": "as an interstitial", "RPBE": "by Si vacancies", "optB86b-vdW": "by Si vacancies"}}}, "run_times": ["r²SCAN relaxation of the perfect supercell, in our DFT code (96 atoms): 31 s on 16 vCPUs (AMD EPYC).", "r²SCAN single points at the full cutoff, on the fine mesh with a search for lower electronic states, and on the coarse mesh, in our DFT code, 9 runs (96 to 97 atoms): 228 to 618 s each on 16 vCPUs (AMD EPYC, AMD EPYC 9755, Intel Xeon).", "single points in PBEsol, RPBE, optB86b-vdW, in our DFT code, 4 runs (96 to 97 atoms): 50 to 577 s each on 8 vCPUs (AMD EPYC, Intel Xeon).", "relaxations of a reference crystal or molecule in each functional, in our DFT code, 8 runs (2 to 8 atoms): 5 to 85 s each on 8 vCPUs (AMD EPYC).", "a search for single sites' forms with the learned potential PET-OMat-S 1.0, which only proposes structures, 2 runs (96 atoms): 33 to 44 s each on 4 vCPUs (AMD EPYC, Intel Xeon).", "r²SCAN relaxations of one site, in our DFT code, 2 runs (96 atoms): 34 to 62 s each on 8 vCPUs (AMD EPYC).", "a search for forms and paths with the learned potential PET-OMat-S 1.0, which only proposes structures, 2 runs (97 atoms): 1,126 to 1,646 s each on 8 vCPUs (AMD EPYC, Intel Xeon).", "a stretch of the search for the lowest path, which is many r²SCAN relaxations and elastic bands, in our DFT code, 9 runs (97 atoms): 801 to 3,514 s each on 16 vCPUs (AMD EPYC, Intel Xeon)."]}